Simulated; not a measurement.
{"formula": "Sr3BCNCl2", "space_group": "Pnma", "property": "relaxed structure and formation energy", "method": {"name": "r²SCAN", "program": "dft", "known_error": "On compounds other than oxides and halides in our tests, it missed measured formation enthalpies by 0.06 eV per atom and volumes by 1.6% on average. Its competing phases and elements may have used any of our builds. Put on one zero, their energies agreed within 0.13 meV per atom in nine of ten, but about one magnetic run in fifty ended in another state."}, "notes": ["A learned potential took the relaxation's first steps, and DFT finished it. No distortion of lower symmetry was looked for, except any that an order of spins or orbitals brings, so the crystal may be unstable against one.", "The hull is built from a list of measured and predicted phases of these elements, in the same method. Most of those were relaxed by a learned potential and then loosely by DFT, which in a few left the potential's cell as it was.", "A label such as Sr1 counts that element's sites, in the structure's order.", "Our list of phases has no other structure of this formula, so none was compared.", "The gap in r²SCAN is typically 20 to 30% too narrow, by our tests."], "structure": {"cell": {"a": 14.617, "b": 4.073, "c": 11.674}, "sites": [["Sr", "4c", 0.1111, 0.25, 0.1325], ["Sr", "4c", 0.3241, 0.25, 0.3016], ["Sr", "4c", 0.3573, 0.25, 0.9381], ["B", "4c", 0.2557, 0.25, 0.6089], ["C", "4c", 0.2849, 0.25, 0.7265], ["N", "4c", 0.2426, 0.25, 0.4935], ["Cl", "4c", -0.0028, 0.25, 0.3603], ["Cl", "4c", 0.0435, 0.25, 0.8915]], "relaxed_in": "r²SCAN", "before_relaxation": {"source": "a calculated one from the Materials Project", "space_group": "Pnma", "cell": {"a": 14.687, "b": 4.09, "c": 11.783}, "sites": [["Sr", "4c", 0.1167, 0.25, 0.1308], ["Sr", "4c", 0.3267, 0.25, 0.3086], ["Sr", "4c", 0.3545, 0.25, 0.9416], ["B", "4c", 0.2547, 0.25, 0.6165], ["C", "4c", 0.2807, 0.25, 0.7347], ["N", "4c", 0.2479, 0.25, 0.5009], ["Cl", "4c", 0.0004, 0.25, 0.361], ["Cl", "4c", 0.0379, 0.25, 0.891]]}}, "values": {"formation_energy_eV_per_atom": -1.569, "energy_above_hull_meV_per_atom": 0, "cohesive_energy_eV_per_atom": 4.89, "band_gap_eV": 2.19, "gap_is_direct": true, "least_direct_gap_eV": 2.19, "density_g_per_cm3": 3.54, "volume_Å3_per_atom": 21.72, "magnetic_order": "none", "dimensions_of_bonding": 3, "is_polar": false, "nearest_neighbours_Å": {"B–N": 1.36, "B–C": 1.44, "Sr–N": 2.54, "Sr–C": 2.69, "Sr–Cl": 2.98}, "neighbours": {"Sr1": "2 C at 2.77 Å, 2 B at 2.83 Å and 4 Cl (1 at 2.98, 2 at 3.06 and 1 at 3.14 Å)", "Sr2": "1 N at 2.54 Å, 2 C at 2.73 Å and 3 Cl (2 at 3.00 and 1 at 3.16 Å) [SrNC₂Cl₃ octahedron, angles 72 to 106°]", "Sr3": "2 N at 2.59 Å, 1 C at 2.69 Å and 3 Cl (2 at 3.08 and 1 at 3.12 Å) [SrN₂CCl₃ octahedron, angles 77 to 104°]", "B": "1 N at 1.36 Å and 1 C at 1.44 Å (N–B–C 171°)", "C": "1 B at 1.44 Å and 5 Sr (1 at 2.69, 2 at 2.73 and 2 at 2.77 Å)", "N": "1 B at 1.36 Å and 3 Sr (1 at 2.54 and 2 at 2.59 Å)", "Cl1": "5 Sr at 3.08 to 3.16 Å", "Cl2": "5 Sr (1 at 2.98, 2 at 3.00 and 2 at 3.06 Å)"}, "shortest_distances_of_other_pairs_Å": {"Sr–Sr": 3.69}, "lowest_mixture_of_other_formulas": [{"formula": "Sr9B2C4Cl8", "space_group": "Cmcm", "share_of_atoms": 0.449, "formation_energy_eV_per_atom": -1.621, "structure_is_by_analogy": true}, {"formula": "Sr2BN2Cl", "space_group": "Pnma", "share_of_atoms": 0.375, "formation_energy_eV_per_atom": -1.712, "structure_is_from": "the Materials Project"}, {"formula": "Sr3C3Cl2", "space_group": "Cmcm", "share_of_atoms": 0.125, "formation_energy_eV_per_atom": -1.238, "structure_is_by_analogy": true}, {"formula": "SrB6", "space_group": "Pm-3m", "share_of_atoms": 0.027, "formation_energy_eV_per_atom": -0.527, "structure_is_from": "the Materials Project"}, {"formula": "Sr", "share_of_atoms": 0.023}], "energy_above_that_mixture_meV_per_atom": -29}, "notes_on_the_results": {"notes": ["Through its 2 C and 4 Cl, Sr1 shares a face with 1 Sr, edges with 7 Sr, and corners with 7 Sr (Sr–Cl/C–Sr 97 to 175°). Through its 2 C, 1 N and 3 Cl, Sr2 shares a face with 1 Sr, edges with 5 Sr, and corners with 9 Sr (Sr–Cl/C–Sr 86 to 175°). Through its 1 C, 2 N and 3 Cl, Sr3 shares edges with 8 Sr, and corners with 4 Sr (Sr–Cl–Sr 86 to 171°). That count leaves out B.", "The formation energy is relative to fcc Sr (ferromagnetic in r²SCAN, unlike the real metal; the moments lower that metal by about 8 meV per Sr atom), α-rhombohedral B, graphite, N₂ molecules and Cl₂ molecules.", "The relaxed crystal is itself among the listed phases, one from the Materials Project, and the Materials Project or the COD lists a sample in its space group.", "No moments survive from a start with parallel spins.", "The band gap is direct, at Γ."]}, "run_times": {"relaxation_and_ground_state": ["The learned potential PET-MAD, first guess at the structure, which DFT may not use (32 atoms): 17 s on 4 vCPUs (AMD EPYC).", "r²SCAN single point (32 atoms, 12 k-points, spin-polarised): 34 s on 4 vCPUs (AMD EPYC).", "r²SCAN single point (32 atoms, 56 k-points): 15 s on 16 vCPUs (AMD EPYC).", "r²SCAN relaxation (32 atoms, 12 k-points, 6 steps): 18 s on 16 vCPUs (AMD EPYC).", "r²SCAN single point with band energies (32 atoms, 12 k-points, bands at 45 k-points): 22 s on 16 vCPUs (AMD EPYC).", "r²SCAN single point with band energies (32 atoms, 12 k-points, bands at 4 k-points): 21 s on 4 vCPUs (AMD EPYC).", "Together these used 19 vCPU-minutes."]}}